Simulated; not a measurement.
{"formula": "CaMn4P12", "space_group": "Im-3", "property": "band gap", "method": {"name": "HSE06, without phonons or spin–orbit coupling", "program": "dft", "known_error": "In our tests HSE06 closed several narrow gaps, of up to 0.3 eV, and an optical one of 0.75 eV. A zero can also be false where the real crystal has a lower symmetry."}, "notes": ["The run keeps the crystal's symmetry, so it could miss a gap that needs orbitals or charges to order.", "The remaining notes are on the crystal's structure and ground state.", "r²SCAN can give a metal moments that are too large, or that the real one lacks, and can choose the wrong order."], "values": {"band_gap_eV": 0.0}, "structure": {"cell": {"a": 7.962}, "sites": [["Ca", "2a", 0, 0, 0], ["Mn", "8c", 0.25, 0.25, 0.25], ["P", "24g", 0, 0.1434, 0.3547]], "relaxed_in": "r²SCAN", "starting_structure": "a calculated one from the Alexandria database"}, "ground_state": {"method": "r²SCAN", "program": "dft", "energy_above_hull_meV_per_atom": 81, "band_gap_eV": 0.0, "magnetic_order": "ferromagnetic"}, "notes_on_the_results": {"notes": ["Neither spin has a gap at the Fermi level in HSE06."]}, "run_times": {"this_property": ["HSE06 single point with band energies (17 atoms, 4×4×4 k-mesh, bands at 4 k-points, spin-polarised): 52 s on 16 vCPUs (AMD EPYC).", "HSE06 single point (17 atoms, 4×4×4 k-mesh, spin-polarised): 28 s on 16 vCPUs (AMD EPYC).", "Together these used 21 vCPU-minutes."]}}